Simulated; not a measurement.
{"formula": "Li3Ce2PaS6", "space_group": "C2/m", "property": "Bader charges", "method": {"name": "r²SCAN, with Bader's analysis of the density", "program": "our DFT code", "known_error": "In our tests on over 100 crystals, our DFT code's and VASP's mean charges of an element differed by 0.01 e in the median, and by about 0.3 e at most, in perchlorates, where our DFT code's match a calculation with all the electrons."}, "notes": ["A Bader charge is not an oxidation state: in a salt it's usually smaller, and in an alloy it also counts how the atoms share the space.", "Our own script averages the atoms' charges, and gives any maximum of the density on a bond between two like atoms of a non-metal or metalloid to those atoms.", "Electrons between the atoms, as in an electride, count as an atom's unless the density has a maximum there.", "The values leave out spin–orbit coupling.", "The remaining notes are on the crystal's structure and ground state.", "Few compounds of Pa have been made, so a missing competing phase is likelier than usual.", "r²SCAN leaves the 4f electron of trivalent Ce at the Fermi level, which can make an insulator a metal. A partly filled 4f shell has several states in r²SCAN, and a calculation can end in one that is up to 0.1 eV per atom above the lowest.", "A partly filled 5f shell has several states in r²SCAN, and a calculation can end in one that is up to 0.1 eV per atom above the lowest, with another gap and another ranking of the magnetic orders.", "r²SCAN puts the filled 5f levels of protactinium too high and the empty ones too low, which can close a gap, and then makes its magnetic order unreliable.", "r²SCAN can give a metal moments that are too large, or that the real one lacks, and can choose the wrong order."], "caution": "The crystal's structure or ground state is in some doubt; see the notes after the results.", "structure": {"cell": {"a": 7.001, "b": 12.169, "c": 6.641, "beta": 110.39}, "sites": [["Li", "2a", 0, 0, 0], ["Li", "4g", 0, 0.3442, 0], ["Ce", "4h", 0, 0.1686, 0.5], ["Pa", "2d", 0, 0.5, 0.5], ["S", "4i", 0.26, 0, 0.7543], ["S", "8j", 0.2465, 0.3402, 0.7594]], "relaxed_in": "r²SCAN", "starting_structure": "a calculated one from the Alexandria database"}, "values": {"mean_charges_e": {"Li": 0.91, "Ce": 1.77, "Pa": 2.12, "S": -1.4}, "mean_basin_volumes_Å3": {"Li": 4.1, "Ce": 20.6, "Pa": 20.5, "S": 31.9}}, "ground_state": {"method": "r²SCAN", "program": "our DFT code", "energy_above_hull_meV_per_atom": 64, "magnetic_order": "ferromagnetic", "kind_of_order_is_decided_in_this_method": false}, "notes_on_the_results": {"notes": ["The remaining notes are on the crystal's structure and ground state.", "The ground state's moments on protactinium are the spins alone, without the orbital moments that spin–orbit coupling brings. The real moments on protactinium, and their order, may be quite different, or they may vanish.", "The magnetic order is undecided, since the lowest states are too close to rank with confidence."]}, "run_times": {"this_property": ["Our DFT code, r²SCAN single point with Bader charges (12 atoms, 384 k-points, spin-polarised): 2.6 min on 16 vCPUs (Intel Xeon)."]}}